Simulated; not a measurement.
{"formula": "La5PtAg4", "space_group": "P4/mmm", "property": "Bader charges", "method": {"name": "r²SCAN, with Bader's analysis of the density", "program": "our DFT code", "known_error": "In our tests on over 100 crystals, our DFT code's and VASP's mean charges of an element differed by 0.01 e in the median, and by about 0.3 e at most, in perchlorates, where our DFT code's match a calculation with all the electrons."}, "notes": ["Sites are numbered by element in the order of the structure's list, and are given only where an element's atoms differ by 0.05 e or more.", "A Bader charge is not an oxidation state: in a salt it's usually smaller, and in an alloy it also counts how the atoms share the space.", "Our own script averages the atoms' charges, and gives any maximum of the density on a bond between two like atoms of a non-metal or metalloid to those atoms.", "Electrons between the atoms, as in an electride, count as an atom's unless the density has a maximum there.", "The values leave out spin–orbit coupling."], "structure": {"cell": {"a": 3.776, "c": 19.004}, "sites": [["La", "1a", 0, 0, 0], ["La", "2g", 0, 0, 0.204], ["La", "2g", 0, 0, 0.4108], ["Pt", "1d", 0.5, 0.5, 0.5], ["Ag", "2h", 0.5, 0.5, 0.102], ["Ag", "2h", 0.5, 0.5, 0.3028]], "relaxed_in": "r²SCAN", "starting_structure": "a calculated one from the Alexandria database"}, "values": {"mean_charges_e": {"La": 1.36, "Pt": -1.73, "Ag": -1.27}, "charges_of_unlike_sites_e": {"La1": 1.32, "La2": 1.32, "La3": 1.42, "Ag1": -1.31, "Ag2": -1.23}, "mean_basin_volumes_Å3": {"La": 24.1, "Pt": 29.9, "Ag": 30.2}}, "ground_state": {"method": "r²SCAN", "program": "our DFT code", "energy_above_hull_meV_per_atom": 37, "magnetic_order": "none"}, "run_times": {"this_property": ["Our DFT code, r²SCAN single point with Bader charges (10 atoms, 324 k-points): 31 s on 4 vCPUs (Intel Xeon)."]}}